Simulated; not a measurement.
{"formula": "ZrIn2", "space_group": "I4_1/amd", "property": "orbital make-up of the electronic states", "method": {"name": "r²SCAN, with Löwdin's projections of the states", "program": "our DFT code", "known_error": "In our tests on 61 crystals, our DFT code and VASP agreed within 0.05 eV on a centre and 1 point on a share nine times in ten, but another choice of orbitals often changes a share by 10 to 60% of itself, and typically moves a centre by 0.1 eV, or by 0.3 for an early metal's d and 0.7 for a metal's p."}, "notes": ["Our DFT code projects the states on free atoms' orbitals, made orthogonal by Löwdin's method, and our own script averages over energy, so counts and shares are approximate.", "A shell's centre is the mean energy of the middle 80% of its filled states, over all its element's atoms, and its marks are the means around their 10% and 90% points. Its count includes its share of the bonds, so a formally empty shell has one too.", "Energies are from the Fermi level, and states are counted down to −17 eV. A shell may have gaps between its marks, so its centre is a mean and needn't be a level. Weight in a distant band can pull a mark far out, and the centre too.", "Densities of states are of both spins, and are converged to about 5%, except beside narrow peaks and in dips. Those at the Fermi level are averaged over about 0.1 eV, so beside a steep edge they take in its tail.", "The rest of the states lies in shells that aren't named, such as most elements' outer s, or in no orbital, as between the atoms. Most metals' empty p shells aren't projected on, so their neighbours' counts and shares take in part of that weight.", "These states are calculated without spin–orbit coupling, which would split In 5p."], "values": {"filled_shells": {"Zr 4d": {"electrons_per_atom": 3.2, "centre_eV": -1.97, "lower_mark_eV": -5.3, "upper_mark_eV": -0.5}, "In 5s": {"electrons_per_atom": 1.0, "centre_eV": -6.11, "lower_mark_eV": -9.0, "upper_mark_eV": -2.6}, "In 5p": {"electrons_per_atom": 2.1, "centre_eV": -3.42, "lower_mark_eV": -7.6, "upper_mark_eV": -1.1}}, "states_at_the_fermi_level_per_eV_per_atom": 0.32, "mean_states_per_eV_per_atom_in_ranges_from_the_fermi_level": {"−1.5 to 0 eV": 0.5, "−0.3 to 0 eV": 0.34, "0 to 0.3 eV": 0.33, "0 to 1.5 eV": 0.61}, "shares_at_the_fermi_level_percent": {"Zr 4d": 65, "In 5p": 24, "In 5s": 7, "the rest": 4}, "states_at_the_fermi_level_per_eV_per_atom_of_its_element": {"Zr 4d": 0.62, "In 5s": 0.032, "In 5p": 0.11}}, "structure": {"origin_choice": 2, "cell": {"a": 4.406, "c": 27.369}, "sites": [["Zr", "8e", 0, 0.25, 0.2979], ["In", "8e", 0, 0.25, 0.1246], ["In", "8e", 0, 0.25, 0.787]], "relaxed_in": "r²SCAN", "starting_structure": "a calculated one from the Materials Project"}, "ground_state": {"method": "r²SCAN", "program": "our DFT code", "energy_above_hull_meV_per_atom": 0, "magnetic_order": "none"}, "notes_on_the_results": {"notes": ["Within 1.5 eV of the Fermi level the density of states, per eV and atom and averaged over about 0.1 eV, is highest (1.00) at +1.20 eV. Within 1.5 eV of the Fermi level it is lowest (0.32) at the Fermi level."]}, "run_times": {"this_property": ["Our DFT code, r²SCAN single point with density of states (12 atoms, 8×8×8 k-mesh, 15×15×15 k-mesh for the density of states): 32 s on 16 vCPUs (AMD EPYC)."]}}